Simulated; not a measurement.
{"formula": "Hg3Te2Cl2", "space_group": "I2_13", "property": "refractive index and optical absorption", "method": {"name": "r²SCAN+rVV10 by independent particles, moved to HSE06's gap, without excitons, local fields, phonons or spin–orbit coupling", "program": "dft", "known_error": "In our tests on 54 crystals with direct gaps over 1.2 eV, it missed the refractive index measured below the gap by 3% on average, while Abbe numbers were about a quarter too high, and absorption near the edge was often only half the measured."}, "notes": ["If p, d or f levels of Hg and Te form a band edge, spin–orbit coupling mixes them, which can brighten a weak or forbidden transition, though not one that parity forbids.", "The onsets share the error of HSE06's gap. In our tests on 150 semiconductors to which it gave 1 to 4 eV, HSE06 missed the measured gap by 0.3 eV on average, and was up to about 1 eV too narrow in ionic ones.", "Coordinates of k are in the reciprocal axes of the conventional cell.", "The remaining notes are on the crystal's structure and ground state.", "The gap in r²SCAN+rVV10 is typically 20 to 30% too narrow, by our tests."], "caution": "Some of these results are doubtful; see the notes after them.", "values": {"refractive_index_at_long_wavelengths": 2.63, "electronic_permittivity": 6.91, "refractive_index_at_589_nm": 2.88, "abbe_number": 7.5, "onset_of_direct_absorption_at_1_per_μm_eV": 2.94, "onset_above_band_gap_eV": 0.16, "onset_of_direct_absorption_at_10_per_μm_eV": 3.19, "direct_absorption_at_589_nm_per_μm": 0, "efficiency_of_an_ideal_solar_cell_0.5_μm_thick_by_direct_absorption_percent": 5.2}, "measured": ["Measured: refractive index 2.68 (at 700 nm, measured dispersion)."], "structure": {"cell": {"a": 9.312}, "sites": [["Hg", "12b", 0.3129, 0, 0.25], ["Te", "8a", 0.2861, 0.2861, 0.2861], ["Cl", "8a", 0.0272, 0.0272, 0.0272]], "relaxed_in": "r²SCAN+rVV10", "starting_structure": "a measured one from the Crystallography Open Database"}, "ground_state": {"method": "r²SCAN+rVV10", "program": "dft", "energy_above_hull_meV_per_atom": 0, "magnetic_order": "none"}, "notes_on_the_results": {"notes": ["Every transition is moved up by 0.66 eV, which makes the least direct gap 2.86 eV, as in HSE06. The band gap in HSE06 is 2.78 eV, and without phonons nothing is absorbed between the two.", "The transition across r²SCAN+rVV10's least direct gap, at a point near k = (0.23, 0, 0), is weak: its Kane energy 2|p|²/m is 0.01 eV, as a mean over polarisations. The first transition at that point whose mean Kane energy is 1 eV or more lies 0.21 eV higher.", "Up to 10 eV, the mean ε₂, smoothed, has peaks of 14 at 3.9 eV and 4.9 at 8.1 eV.", "Sunlight (AM1.5G) offers 3.3 mA/cm² above the band gap of 2.78 eV, of which a film 500 nm thick on a mirror, with no reflection at its front, absorbs 2.3 by direct transitions. With only the radiative loss of a perfect absorber with that gap, a film's efficiency would be 5.2%.", "Spin–orbit coupling, which is left out, narrows the least direct gap by 0.14 eV, and may move the onsets by as much. The Abbe number would be lower, with the edge so near to blue light.", "The remaining notes are on the crystal's structure and ground state.", "An estimate puts this formula's other structure higher. It rests on a stored DFT result in the DFT code's r²SCAN, shifted by a fit to the scale of the DFT code's r²SCAN+rVV10. Only the shift depends on a structure that a learned potential relaxed."]}, "run_times": {"this_property": ["HSE06 single point with band energies (14 atoms, 3×3×3 k-mesh, bands at 4 k-points): 2.2 min on 16 vCPUs (Intel Xeon).", "r²SCAN+rVV10 single point with independent-particle optics, 2 runs (14 atoms, 4×4×4 k-mesh): 39 s (1 k-point for the optics, 27 empty bands) and 5.2 min (72 empty bands) on 4 vCPUs (AMD EPYC).", "Together these used 59 vCPU-minutes."]}}